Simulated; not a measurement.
{"step": "SiBrCH3* → CH3* + SiBr*", "face": "Mo(110)", "about": "Part of a network of reactions for the thermal atomic layer deposition of Mo on itself. The slab was cut from the crystal at rev-vdW-DF2's lattice (a = 3.149 Å), and is 6.7 Å thick, with its lowest 50% of atoms held. In rev-vdW-DF2's tests of this slab with Cl, CO and an adatom, a finer k-mesh than the energies' moved an energy of adsorption by up to 0.03 eV (1.5%), a wider cell (where the site was the same) by 0.02 eV (0.8%), and more held layers by 0.02 eV (0.9%), where the percentages are of those energies' mean size. ", "method": "Plane-wave PAW DFT in our DFT code. rev-vdW-DF2 made the structures and vibrations, from starts that learned potentials proposed, and r²SCAN+rVV10, optB88-vdW and RPBE are single points on those structures. optB88-vdW is close kin to rev-vdW-DF2, so their agreement shows little, and RPBE has no dispersion, so it binds large fragments too weakly. A star marks what is adsorbed. Each fragment is alone in its cell on a clean face, where a film that grows is crowded and rough. Energies are electronic, with no zero-point energy unless they say so. The slab is Mo64, with its lowest 32 atoms held, in a cell of 1.12 nm² by 25 Å, with a dipole correction. Its k-mesh is 2×2 shifted for structures and 3×3 for energies, which are extrapolated from a Gaussian smearing of 0.2 eV. Each energy had a search for lower electronic states. rev-vdW-DF2's also tested for a magnet, and the other methods have spin only where it found one. Wavenumbers are with the slab held still, so by the reduced mass the stretch of a bond to one of its atoms is too low, by up to about half where that atom is much the lighter. Reactants and products are each at their lowest found, and apart, from runs that aren't among those timed here. Atoms count as bonded within 1.22 times the sum of their covalent radii plus 0.1 Å, and hollows of different stacking aren't told apart.", "search": "The learned potential PET-MAD began 18 scans and 40 guesses with the bonds half made, and refined the lowest, which it also tried at 24 other places. Another learned potential climbed from 32 copies of the lowest tops. DFT tried 2 of the lowest paths, and a lower one may exist. Moves between sites and conformers are taken to be faster than the step. One calculator jumped between all these structures, which is the likely cause of any warning on its trajectory's energy.", "known_errors": ["Against 15 barriers of small molecules on Ru, Rh, Ir and NiAl, derived from measurements (three are those of functionals that match molecular beams, one of them RPBE), the mean absolute error was 0.41 eV (46% of the mean size) in rev-vdW-DF2, 0.50 (55%) in r²SCAN+rVV10, 0.35 (39%) in optB88-vdW and 0.16 (18%) in RPBE. On average rev-vdW-DF2 put the 7 from the gas 0.56 eV (77%) too low, the 5 splittings on the surface 0.29 eV (31%) too low and the 3 recombinations 0.28 eV (22%) too high. In rev-vdW-DF2, 29 differences between them of over 0.2 eV (0.87 on average) were 58% off, and 86% had the right sign. So rev-vdW-DF2 missed our pass mark (0.2 eV and 25%, with differences under 50% off and 85% right in sign). RPBE met it. Trends between faces are barely tested. No measured case had a halogen, a precursor or a large ligand, or was on Mo or a silicide.", "A random 162 steps were searched again on PET-MAD alone, about three times as hard and from another seed. In rev-vdW-DF2 its top was over 0.1 eV lower (about 14% of a typical barrier) in 24, and that much higher in 11. Only 10 of the lower ones were converged saddles that lead to the products, and those were at most 0.5 eV lower.", "As a test of the program alone, VASP made r²SCAN+rVV10 single points on the same structures for 1099 steps of smaller fragments without spin. Its barriers differed from our DFT code's by a mean 0.004 eV (0.6% of their mean size), and by at most 0.03."], "outcome": "The top is a saddle that was converged on DFT's forces, with a negative curvature along its mode. DFT relaxations from its two sides gave the structures before and after it. Those could stop at 0.05 eV/Å, so either may be a shelf and no true minimum.", "top_above_the_reactants_eV": {"rev-vdW-DF2": 0.35, "r²SCAN+rVV10": 0.36, "optB88-vdW": 0.39, "RPBE": 0.41, "range": "0.06 eV, 16% of their mean size (0.04 eV without RPBE)"}, "reaction_energy_eV": {"rev-vdW-DF2": -0.82, "r²SCAN+rVV10": -0.91, "optB88-vdW": -0.76, "RPBE": -0.74, "range": "0.17 eV, 21% of their mean size (0.15 eV without RPBE)", "signs": "agree"}, "rates": {"about": "By transition-state theory, at kT/h over the highest in free energy of the top and the two sides, with no tunnelling, diffusion or count of equivalent paths. Where two fragments meet, a constant is per site, and is to be multiplied by both coverages. The adsorbate's atoms vibrate harmonically on a rigid slab, with imaginary modes and those under 50 cm⁻¹ raised to that, which understates the entropy of what is loosely bound.", "°C": [200, 300, 400], "forward": {"rev-vdW-DF2_zero_point_change_to_the_top_eV": -0.04, "rev-vdW-DF2_prefactor_over_the_top_at_300_°C_per_s": "5.7e+12", "log10_rate_constant_per_s": {"rev-vdW-DF2": [9.4, 10.0, 10.5], "r²SCAN+rVV10": [9.4, 10.0, 10.4], "optB88-vdW": [9.0, 9.7, 10.2], "RPBE": [8.8, 9.6, 10.1], "range": [0.6, 0.4, 0.4], "range_without_RPBE": [0.4, 0.3, 0.3]}}, "backward": {"rev-vdW-DF2_zero_point_change_to_the_top_eV": 0.0, "rev-vdW-DF2_prefactor_over_the_top_at_300_°C_per_s": "1.4e+13", "log10_rate_constant_per_s": {"rev-vdW-DF2": [0.5, 2.8, 4.3], "r²SCAN+rVV10": [-0.4, 2.0, 3.7], "optB88-vdW": [0.8, 3.0, 4.6], "RPBE": [0.8, 3.0, 4.5], "range": [1.2, 1.0, 0.9], "range_without_RPBE": [1.2, 1.0, 0.9]}}}, "in_rev-vdW-DF2": {"apart": {"SiBrCH3*": "C to 1 Mo; H to 1 Mo; Si to 3 Mo", "CH3*": "C to 3 Mo", "SiBr*": "Si to 4 Mo"}, "along_the_path": {"before": {"eV_against_the_top_on_the_structures_mesh": -0.34, "parting_C1–Si5_Å": 1.92, "bonded": "C to 1 Mo; H to 1 Mo; Si to 3 Mo"}, "top": {"eV_against_the_top_on_the_structures_mesh": 0.0, "parting_C1–Si5_Å": 2.21, "bonded": "C to 1 Mo; H to 1 Mo; Si to 4 Mo"}, "after": {"eV_against_the_top_on_the_structures_mesh": -1.15, "parting_C1–Si5_Å": 3.52, "bonded": "C to 3 Mo; H to 1 Mo; Si to 4 Mo"}}, "at_the_top": {"bonds_to_the_slab_Å": {"C1–Mo(s)": [2.46], "H4–Mo(s)": [2.16], "Si5–Mo(s)": [2.46, 2.46, 2.74, 3.0]}, "own_bonds_Å": {"C1–H2": 1.1, "C1–H3": 1.1, "C1–H4": 1.13, "C1–Si5": 2.21, "Si5–Br6": 2.26}, "bader_charge_e": -0.53, "bader_charges_e": {"C1": -0.52, "H2": 0.06, "H3": 0.04, "H4": -0.05, "Si5": 0.58, "Br6": -0.63}, "work_function_eV": {"clean": 4.84, "with_it": 4.86}, "d_band_centre_of_the_bonded_atoms_when_clean_eV": -0.21, "largest_move_of_a_slab_atom_Å": 0.08, "wavenumbers_cm-1": "281i 26 60 108 118 160 196 235 369 465 610 693 1180 1300 1391 2541 2946 3021", "structure_Å": "C1 0.00 0.00 2.32; H2 0.38 -0.73 3.05; H3 -0.39 0.88 2.85; H4 -0.91 -0.55 1.93; Si5 1.90 1.03 1.85; Br6 2.44 1.16 4.05; Mo(s) 0.86 -0.24 0.02; Mo(s) -1.86 -0.13 0.03; Mo(s) -0.01 2.45 0.03; Mo(s) 3.60 -0.18 0.08; Mo(s) 2.72 2.45 0.01"}}, "run_times": ["a search for a fragment's poses with the learned potential PET-MAD (70 atoms): 362 s on 16 vCPUs (AMD EPYC).", "a search for a step's saddles with the learned potential PET-MAD (70 atoms): 653 s on 16 vCPUs (AMD EPYC).", "rev-vdW-DF2 search for a saddle and its ends in our DFT code, with the learned potential PET-MAD choosing the steps, 2 runs (70 atoms): 722 to 1,118 s each on 16 vCPUs (AMD EPYC).", "rev-vdW-DF2 relaxation of a slab in our DFT code (64 atoms): 29 s on 16 vCPUs (AMD EPYC).", "rev-vdW-DF2 single point on a slab in our DFT code, with a search for lower electronic states, 3 runs (64 to 70 atoms): 20 to 458 s each on 16 vCPUs (AMD EPYC, Intel Xeon).", "r²SCAN+rVV10 single point on a slab in our DFT code, with a search for lower electronic states, 2 runs (64 to 70 atoms): 166 to 209 s each on 16 vCPUs (AMD EPYC).", "optB88-vdW single point on a slab in our DFT code, with a search for lower electronic states, 2 runs (64 to 70 atoms): 41 to 433 s each on 16 vCPUs (AMD EPYC, Intel Xeon).", "RPBE single point on a slab in our DFT code, with a search for lower electronic states, 2 runs (64 to 70 atoms): 45 to 188 s each on 16 vCPUs (AMD EPYC, Intel Xeon).", "searches for saddles and their ends with a learned potential, and not DFT (70 atoms): 16 s on one shared H100.", "rev-vdW-DF2 force constants of an adsorbate by finite differences in our DFT code (70 atoms): 756 s on 16 vCPUs (AMD EPYC)."]}